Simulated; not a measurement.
{"formula": "YbSn3", "space_group": "Pm-3m", "property": "surface energy and work function", "of": {"face": "(1 1 0)", "termination": "half a plane of Sn, with YbSn at 1.66 Å beneath it as cut"}, "method": {"name": "r²SCAN on a slab", "program": "dft", "known_error": "In our r²SCAN tests, work functions were 0.2 eV too low on average and up to 0.7 (37 faces of 16 crystals), and five elements' mean surface energies within 21% of measurement; compounds' are untested."}, "notes": ["The surface stress is rough: in our test on one face of a metal, it went from 0.8 to 1.9 N/m with the mesh and the thickness.", "The cut leaves half of one plane on each side, and a face that ends in a whole plane can have very different values.", "The cut breaks 19.3 Sn–Sn (3.31 Å) and 19.3 Yb–Sn (3.31 Å) bonds per nm², for the two new faces together.", "The slab is bare and stoichiometric. A learned potential (PET-OMat) chose its cut and starting positions, from which r²SCAN relaxed it. A reconstruction may have been missed, and no other thickness was tried.", "The values leave out spin–orbit coupling.", "The remaining notes are on the crystal's structure and ground state.", "r²SCAN binds trivalent Yb too weakly, by about 0.6 eV for each Yb atom beyond its usual error, and divalent YbCl₂ by 0.4, in our tests against measurement. It also puts Yb's filled 4f levels too high, which narrows the gap of a compound of divalent Yb or closes it."], "caution": "Some of these results are doubtful; see the notes after them.", "values": {"surface_energy_J_per_m2": 0.64, "work_function_eV": 3.87, "tensile_surface_stress_averaged_over_directions_N_per_m": 0.5, "outer_atoms_move_out_from_slab_middle_A": {"Sn": -0.23}}, "structure": {"cell": {"a": 4.683}, "sites": [["Yb", "1a", 0, 0, 0], ["Sn", "3c", 0, 0.5, 0.5]], "relaxed_in": "r²SCAN", "starting_structure": "a measured one from the Crystallography Open Database", "slab": {"atoms": 40, "thickness_A": 16.6, "surface_cell": {"a": 6.62, "b": 9.37, "gamma": 90.0}}}, "ground_state": {"method": "r²SCAN", "program": "dft", "energy_above_hull_meV_per_atom": 0, "magnetic_order": "none"}, "notes_on_the_results": {"notes": ["Those differ slightly, which adds to the error of any difference between the runs, and can by itself fail a check.", "Another cut of this face gives 0.63 J/m², as the mean of its two sides.", "Another cut of this face gives 0.64 J/m².", "The remaining notes are on the crystal's structure and ground state.", "Learned potentials relaxed some other structures of this formula and put them higher, and DFT didn't calculate them, so one may still be lower.", "Spin–orbit coupling takes the ground state's density of states at the Fermi level from 0.30 to 0.38 per eV per atom."]}, "run_times": {"this_property": ["The learned potential PET-OMat, first guess at the structure, which DFT may not use (4 atoms): 9 s on 4 vCPUs (AMD EPYC).", "The learned potential PET-OMat, screening and relaxations of candidate slabs, 3 runs (at most 112 atoms): from 24 s (1 face) to 75 s (9 faces) on 16 vCPUs (AMD EPYC), summing to 2.2 min.", "r²SCAN relaxation in a fixed cell (24 atoms, 36 k-points, cell with vacuum, 4 steps): 4.2 min on 4 vCPUs (Intel Xeon 6975P-C).", "r²SCAN relaxation in a fixed cell (40 atoms, 24 k-points, cell with vacuum, 5 steps): 9.6 min on 16 vCPUs (AMD EPYC).", "r²SCAN single point, 3 runs: from 1.9 min (4 atoms, 1,944 k-points) to 3.8 min (24 atoms, 81 k-points, cell with vacuum) on 4 vCPUs (Intel Xeon), summing to 7.8 min.", "r²SCAN single point (40 atoms, 54 k-points, cell with vacuum): 3.2 min on 16 vCPUs (AMD EPYC).", "r²SCAN relaxation in a fixed cell, 4 runs (cell with vacuum): from 18 s (12 atoms, 64 k-points, 5 steps) to 72 s (40 atoms, 24 k-points, 6 steps) on 16 vCPUs (AMD EPYC), summing to 3.3 min.", "r²SCAN single point, 4 runs: from 14 s (4 atoms, 2,016 k-points) to 44 s (8 atoms, 1,008 k-points) on 4 vCPUs (AMD EPYC), summing to 2.3 min.", "r²SCAN single point, 3 runs (cell with vacuum): from 31 s (20 atoms, 108 k-points) to 63 s (40 atoms, 54 k-points) on 16 vCPUs (AMD EPYC), summing to 2.5 min.", "Together these used 6.5 vCPU-hours.", "These runs were for 6 cuts of its faces together."]}}